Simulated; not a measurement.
{"formula": "Ba3Cu2Sc2O5S2", "space_group": "I4/mmm", "property": "band gap under pressure", "method": {"name": "r²SCAN, from cells of slightly less and more volume with the shape and atoms relaxed, at 0 K", "program": "dft", "known_error": "In our tests of r²SCAN on nine mostly stiff crystals without moments, the gap's dE/d ln V was on average 1.0 eV from the measured one and its dE/dP 7 meV per GPa, though a soft crystal's error per GPa can be many times that."}, "notes": ["The remaining notes are on the crystal's structure and ground state.", "r²SCAN puts Cu's and Ag's filled d levels too high, so such a compound's gap is typically 0.8 to 1.5 eV too narrow, and can close."], "caution": "Some of these results are doubtful; see the notes after them.", "values": {"gap_slope_with_pressure_meV_per_GPa": -6.8, "gap_slope_with_log_volume_eV": 0.61, "least_direct_gap_slope_with_log_volume_eV": 0.6, "hydrostatic_bulk_modulus_GPa": 89.0}, "structure": {"cell": {"a": 4.136, "c": 27.257}, "sites": [["Ba", "2a", 0, 0, 0], ["Ba", "4e", 0, 0, 0.1462], ["Cu", "4d", 0, 0.5, 0.25], ["Sc", "4e", 0, 0, 0.4272], ["O", "2b", 0, 0, 0.5], ["O", "8g", 0, 0.5, 0.0832], ["S", "4e", 0, 0, 0.2969]], "relaxed_in": "r²SCAN", "starting_structure": "a calculated one from the Open Quantum Materials Database"}, "ground_state": {"method": "r²SCAN", "program": "dft", "energy_above_hull_meV_per_atom": 27, "band_gap_eV": 2.02, "magnetic_order": "none"}, "notes_on_the_results": {"notes": ["With 2% less and more volume (steps of 0.02 in ln V), and the shape and atoms relaxed, the pressure changes by +1.85 and −1.71 GPa, which is a bulk modulus of 89.0 GPa. Each 1% of volume changes a by 0.20% and c by 0.61%.", "The r²SCAN gap changes by −14 meV when squeezed and by +10 meV when stretched, so dE/d ln V is 0.61 eV and dE/dP is −6.8 meV per GPa.", "The gap stays direct, so the least direct gap has nearly the same slope.", "A slope of under 1 eV in the volume is within the method's error, so even its sign is unsure."]}, "run_times": {"this_property": ["r²SCAN relaxation in a fixed cell, 5 runs (14 atoms, 243 k-points): from 8 s (1 step) to 18 s (4 steps) on 16 vCPUs (AMD EPYC), summing to 71 s.", "r²SCAN single point with band energies, 3 runs (14 atoms, 49 k-points, bands at 27 k-points): 14 to 15 s each on 4 vCPUs (AMD EPYC), summing to 43 s.", "Together these used 22 vCPU-minutes."]}}